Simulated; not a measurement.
{"fragment": "Cu(dmap)", "formula": "CuC5H12NO", "abbreviations": {"dmap": "1-dimethylamino-2-propoxide, C5H12NO"}, "face": "θ-CuAl₂(101)", "about": "Part of a network of reactions for the thermal atomic layer deposition of CuAl2 on itself. The slab was cut from the crystal at rev-vdW-DF2's lattice (a = 6.044, c = 4.870 Å), and is 6.3 Å thick, with its lowest 42% of atoms held and Al and Cu outermost. In rev-vdW-DF2 its surface energy is 20% above that of the lowest face that was tried, (001), at chemical potentials midway between those of the film's equilibria with its two neighbouring solids. In rev-vdW-DF2's tests of this slab with Cl, CO and an adatom, a finer k-mesh than the energies' moved an energy of adsorption by up to 0.03 eV (2.5%), a wider cell (where the site was the same) by 0.01 eV (1.1%), and more held layers by 0.11 eV (10.4%), where the percentages are of those energies' mean size. By rev-vdW-DF2's static energies this ending would take up more Al even at the film's Al-poor limit, so a lone fragment here binds to a face that would probably be partly covered. The film is taken to be this form of the crystal, though it may grow in another, or be amorphous.", "method": "Plane-wave PAW DFT. rev-vdW-DF2 made the structures and vibrations, from starts that learned potentials proposed, and r²SCAN+rVV10, optB88-vdW and RPBE are single points on those structures. optB88-vdW is close kin to rev-vdW-DF2, so their agreement shows little, and RPBE has no dispersion, so it binds large fragments too weakly. A star marks what is adsorbed. Each fragment is alone in its cell on a clean face, where a film that grows is crowded and rough. Energies are electronic, with no zero-point energy unless they say so. The slab is Al48Cu24, with its lowest 30 atoms held, in a cell of 1.41 nm² by 25 Å, with a dipole correction. Its k-mesh is 2×2 shifted for structures and 3×3 shifted for energies, which are extrapolated from a Gaussian smearing of 0.2 eV. Each energy had a search for lower electronic states. rev-vdW-DF2's also tested for a magnet, and the other methods have spin only where it found one. Free molecules and solids were relaxed in rev-vdW-DF2 too, in cells and meshes of their own, and each method has one cutoff for them and the slab. Atoms count as bonded within 1.22 times the sum of their covalent radii plus 0.1 Å, and hollows of different stacking aren't told apart. Wavenumbers are with the slab held still, so by the reduced mass the stretch of a bond to one of its atoms is too low, by up to about half where that atom is much the lighter.", "search": "The learned potential PET-MAD relaxed 112 starts, which were made by docking it at random sites. It then tried 96 changes to the lowest. Another learned potential relaxed 144 more starts. DFT relaxed 5 of the proposed structures.", "known_errors": ["Against 9 binding energies of H, O and small molecules on Ru, Rh and Ir, derived from measurements, the mean absolute error was 0.33 eV (29% of the mean size) in rev-vdW-DF2, 0.49 (43%) in r²SCAN+rVV10, 0.33 (29%) in optB88-vdW and 0.29 (25%) in RPBE. In rev-vdW-DF2, all of them were too strong. RPBE's error is mostly that of NH₃ and two alkanes, which it binds too weakly or not at all. In rev-vdW-DF2, 7 differences between them of over 0.2 eV (0.61 on average) were 25% off, and 100% had the right sign. So rev-vdW-DF2 missed our pass mark (0.2 eV and 25%, with differences under 50% off and 85% right in sign). Trends between faces are barely tested. No measured case had a halogen, a precursor or a large ligand, or was on Mo or a compound.", "In all 26 whole reactions that were checked against tabulated enthalpies (of metal halides, carbonyls and RuO₄), all four methods put the way from the gaseous precursor to the film too far uphill, by a mean 1.6 to 1.9 eV a molecule (47% to 57% of the mean size). Their spread doesn't show this error, and how it's shared among the steps is unknown.", "A random 75 early fragments were searched again, about three times as hard and from another seed. In rev-vdW-DF2 that found a state over 0.1 eV lower (3% of a mean formation energy) in 6 of them, by at most 0.8 eV. The larger ones among them had had about 50 to 65 starts on PET-MAD, where later ones have 112."], "formation_energy_eV": {"reaction": "Cu(solid) + 5 CH4(g) + H2O(g) + NH3(g) → Cu(dmap)* + 6.5 H2(g)", "rev-vdW-DF2": 2.56, "r²SCAN+rVV10": 2.82, "optB88-vdW": 2.39, "RPBE": 4.81, "range": "2.42 eV, 77% of their mean size (0.43 eV without RPBE)", "signs": "agree"}, "in_rev-vdW-DF2": {"bonded": "Cu to 5 Al and 1 Cu; O to 1 Al and 1 Cu", "bonds_to_the_slab_Å": {"Cu1–Al(s)": [2.45, 2.56, 2.6, 2.6, 2.83], "Cu1–Cu(s)": [2.54], "O8–Al(s)": [1.78], "O8–Cu(s)": [2.13]}, "own_bonds_Å": {"C2–C6": 1.52, "C6–O8": 1.42, "C6–C9": 1.53, "Cu1–N12": 2.14, "C9–N12": 1.49, "N12–C13": 1.48, "N12–C17": 1.48}, "bader_charge_e": -1.45, "bader_charges_e": {"Cu1": -0.71, "C2": 0.02, "C6": 0.53, "O8": -1.33, "C9": 0.29, "N12": -0.94, "C13": 0.29, "C17": 0.29}, "work_function_eV": {"clean": 4.6, "with_it": 3.59}, "d_band_centre_of_the_bonded_atoms_when_clean_eV": -3.3, "largest_move_of_a_slab_atom_Å": 0.21, "wavenumbers_cm-1": "56 60 64 94 106 143 161 176 208 213 222 237 266 288 311 349 385 451 489 514 576 817 870 904 942 981 1005 1064 1076 1085 1117 1158 1168 1217 1270 1294 1323 1352 1363 1390 1405 1423 1428 1430 1433 1444 1446 1454 2877 2888 2892 2896 2938 2959 2995 2998 3009 3021 3033 3034", "poses_and_their_eV_above_it_on_the_structures_mesh": [["Cu to 5 Al and 1 Cu; O to 1 Al and 1 Cu", 0.0], ["Cu to 4 Al and 1 Cu; O to 1 Al", 0.07], ["Cu to 5 Al and 1 Cu; O to 1 Al and 1 Cu", 0.18]], "structure_Å": "Cu1 0.00 0.00 0.47; C2 -1.48 -3.94 3.20; H3 -0.60 -4.51 2.86; H4 -1.47 -3.89 4.30; H5 -2.38 -4.48 2.87; C6 -1.47 -2.54 2.59; H7 -2.36 -1.99 2.96; O8 -1.57 -2.64 1.18; C9 -0.20 -1.80 2.99; H10 -0.11 -1.84 4.10; H11 0.67 -2.33 2.56; N12 -0.10 -0.37 2.57; C13 1.18 0.15 3.13; H14 1.18 0.04 4.23; H15 1.29 1.20 2.86; H16 2.02 -0.41 2.70; C17 -1.21 0.43 3.14; H18 -2.17 0.13 2.69; H19 -1.04 1.49 2.91; H20 -1.25 0.30 4.24; Al(s) 0.31 0.22 -1.95; Al(s) -1.72 1.64 -0.56; Al(s) 1.38 -2.16 -0.74; Cu(s) 2.41 0.13 -0.30; Al(s) 1.07 2.27 -0.05; Al(s) -2.06 -1.49 -0.09; Cu(s) -0.59 -3.86 -0.26"}, "run_times": ["a search for a fragment's poses with the learned potential PET-MAD (92 atoms): 651 s on 16 vCPUs (Intel Xeon).", "relaxations with a learned potential, and not DFT (92 atoms): 21 s on one shared H100.", "rev-vdW-DF2 relaxation of a slab, 6 runs (72 to 92 atoms): 53 to 489 s each on 16 vCPUs (AMD EPYC, Intel Xeon).", "rev-vdW-DF2 single point on a slab, with a search for lower electronic states, 4 runs (72 to 92 atoms): 18 to 834 s each on 16 vCPUs (AMD EPYC, Intel Xeon).", "r²SCAN+rVV10 single point on a slab, with a search for lower electronic states, 2 runs (72 to 92 atoms): 322 to 469 s each on 16 vCPUs (Intel Xeon).", "optB88-vdW single point on a slab, with a search for lower electronic states, 2 runs (72 to 92 atoms): 32 to 91 s each on 16 vCPUs (Intel Xeon).", "RPBE single point on a slab, with a search for lower electronic states, 2 runs (72 to 92 atoms): 27 to 33 s each on 16 vCPUs (AMD EPYC).", "rev-vdW-DF2 force constants of an adsorbate by finite differences in the DFT code, 4 runs (92 atoms): 389 to 1,213 s each on 16 vCPUs (AMD EPYC, Intel Xeon)."]}